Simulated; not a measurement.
{"title": "On ZnF₂(110), one Zn atom takes 2 PMe₃", "sort": "ligand addition", "process": "A model of a step in thermal atomic layer etching. Materials and reagents are varied systematically, so this pair needn't be a known or workable etch.", "surface": "ZnF₂(110). The reacting atom is one of the top Zn atoms, chosen for its low coordination. It starts with 5 F as neighbours, of which no F is terminal.", "notation": "Each energy is that of its equation's right side less the left, so it's negative where energy is released. What isn't in square brackets is a gas. PMe₃ is trimethylphosphine.", "series": [{"series": "On fluorides and fluorinated surfaces, a metal atom takes 2 PMe₃", "what_changes": "the surface", "here": "ZnF₂(110)"}, {"series": "On the (110) face of a rutile difluoride, a metal atom takes 2 PMe₃", "what_changes": "the compound", "here": "ZnF₂"}, {"series": "On ZnF₂(110), one Zn atom takes 2 of a neutral base", "what_changes": "the ligand", "here": "PMe₃"}, {"series": "On ZnF₂(110), one Zn atom takes one PMe₃ after another", "what_changes": "their number", "here": 2}], "method": {"slab": "The slab was cut from the crystal, at r²SCAN+rVV10's lattice, as a stoichiometric and nonpolar one whose ending the learned potential PET-MAD chose. Both its sides were relaxed in r²SCAN+rVV10 before its lowest atoms were held. For this record DFT relaxed all but the 40 held atoms of the slab's 144 (Zn₄₈F₉₆), in a periodic cell of 13.24 by 14.13 Å at 62° (1.65 nm²) that is 30 Å high.", "dft": "Plane-wave PAW DFT in our DFT code, with a cutoff of 570 eV (around which the plane waves fade out), the Γ point alone, Gaussian smearing of 0.02 eV and a dipole correction. Each gas is one molecule in a box, at the same cutoff. Structures were converged on r²SCAN+rVV10's own forces, to 0.03 eV/Å unless a doubt says otherwise, by our optimiser, in which a learned potential only chooses the next point. Each energy is then a single point with a search for lower electronic states, magnetic ones included. The values in HSE06-D3(BJ), rev-vdW-DF2, RPBE and ωB97M-V are such single points on r²SCAN+rVV10's structures, and not those methods' own minima or saddles. RPBE has no dispersion term, so can put a state that dispersion binds, as it does a large adsorbed molecule, far too high.", "search": "Each changed surface was searched with the potential PET-MAD-S 1.6, learned from r²SCAN without spin, with D3(BJ) added, in 144 to 624 relaxations from random starts, short hot dynamics, ligands placed anew and hops of anions. Only forms in which every ligand is whole and bonded to the reacting atom, and no other metal atom has moved by over 1.6 Å, were counted. Those counts include a deeper search, from new starts and with more moves of anions, for the surface with 2 PMe₃ on its Zn atom and the surface without its Zn atom and 2 F. The vacancy was also searched without the limit on moves. More starts were then made from these states' forms and their relatives' (with other ligands, or more or fewer, on this slab or a like one), and most were first relaxed and ranked with a second learned potential. Such a start led DFT to the given form of [the surface with 2 PMe₃ on its Zn atom]. This record's counts and times leave out that ranking, and the starts that weren't kept. Molecules' shapes and spins were searched with the learned potential OrbMol-v2. DFT relaxed the lowest one or few of each, and its own lowest is given. A lower form may exist.", "crystal": "The bulk crystal is ZnF₂ in the space group P4_2/mnm, relaxed in r²SCAN+rVV10, with a 5×5×7 mesh of k-points."}, "known_errors": ["This sort of step hasn't been checked against measurements on surfaces.", "A search with twice the effort and another seed led DFT to a form of one of the changed surfaces over 0.1 eV lower in 11 of 46 repeated cases (by up to 1.33 eV). Those repeats were made without any deeper search. On halides, slabs with 1.5 to 2.1 times the atoms changed 12 cases' energies by 0.076 eV on average (2.1% of their mean size), and by at most 0.22. VASP, on the same structures and where it found the same total moments, changed 26 cases' energies by 0.035 eV on average (1.3% of their mean size), and by at most 0.18. A finer k-mesh changed 24 cases' energies by 0.007 eV on average (0.2% of their mean size), and by at most 0.08.", "With two or more ligands on the atom, one search alone can miss a far lower form. ", "Molecules and crystals passed our check of the changes between like cases, against measured or tabulated enthalpies, which include the vibrations that these energies lack. r²SCAN+rVV10's mean errors, with their shares of the enthalpies' mean size, were 0.17 eV (5%) for 19 sublimations of halides, 0.10 eV (9%) for 13 gaseous dimers and adducts, 0.31 eV (33%) for 9 gas reactions that each exchange two to four F for Cl (half of it from InF₃ alone) and 0.33 eV (35%) for 4 reactions that form gaseous acetylacetonates. In the first two groups its values mostly lie above the enthalpies. On r²SCAN+rVV10's structures the four shares were 4, 8, 50 and 52% in HSE06-D3(BJ); 11, 10, 39 and 46% in rev-vdW-DF2; 43, 42, 41 and 53% in RPBE; 4, 5, 35 and 24% in ωB97M-V.", "Energies are electronic ones, extrapolated to no smearing, with no zero-point, thermal or entropy terms and no spin–orbit coupling. They hold for this slab and coverage, and the slab's size wasn't varied for this case.", "These are differences between minima. No barrier was calculated, nor any decomposition of the ligands, and each gas is the one written molecule, though some would condense or form larger ones."], "values": [{"quantity": "energy to take up the last ligand", "definition": "[the surface with 1 PMe₃ on its Zn atom] + PMe₃ → [the surface with 2 PMe₃ on its Zn atom]", "eV": {"r²SCAN+rVV10": -0.12, "HSE06-D3(BJ)": -0.18, "rev-vdW-DF2": -0.22, "ωB97M-V": -0.15}}, {"quantity": "energy for the atom to leave with its ligands", "definition": "[the surface with 2 PMe₃ on its Zn atom] → [the surface without its Zn atom and 2 F] + ZnF₂(PMe₃)₂", "eV": {"r²SCAN+rVV10": 4.02, "HSE06-D3(BJ)": 3.71, "rev-vdW-DF2": 3.34, "ωB97M-V": 4.01}}, {"quantity": "energy for the atom to leave as its plain halide", "definition": "[the starting surface] → [the surface without its Zn atom and 2 F] + ZnF₂", "eV": {"r²SCAN+rVV10": 4.03, "HSE06-D3(BJ)": 3.59, "rev-vdW-DF2": 3.09, "RPBE": 1.83, "ωB97M-V": 3.85}, "agreement": "The 4 methods with dispersion agree on the sign, and span 0.94 eV, or 23% of r²SCAN+rVV10's value. RPBE, without dispersion, has the same sign as r²SCAN+rVV10."}, {"quantity": "energy of the whole removal from this site", "definition": "[the starting surface] + 2 PMe₃ → [the surface without its Zn atom and 2 F] + ZnF₂(PMe₃)₂", "eV": {"r²SCAN+rVV10": 1.9, "HSE06-D3(BJ)": 1.63, "rev-vdW-DF2": 1.35, "RPBE": 0.63, "ωB97M-V": 2.01}, "agreement": "The 4 methods with dispersion agree on the sign, and span 0.66 eV, or 35% of r²SCAN+rVV10's value. RPBE, without dispersion, has the same sign as r²SCAN+rVV10."}, {"quantity": "energy of the vacancy's healing", "definition": "[the surface without its Zn atom and 2 F] → [the surface without its Zn atom and 2 F, with its other metal atoms free to change sites]", "eV": {"HSE06-D3(BJ)": -0.65, "rev-vdW-DF2": -0.64, "RPBE": -0.57, "ωB97M-V": -0.68}}, {"quantity": "energy of the whole removal from the bulk crystal", "definition": "[one Zn atom's share of the bulk crystal] + 2 PMe₃ → ZnF₂(PMe₃)₂", "eV": {"r²SCAN+rVV10": 0.73, "HSE06-D3(BJ)": 0.62, "rev-vdW-DF2": 0.42, "RPBE": 0.07, "ωB97M-V": 0.89}, "agreement": "The 4 methods with dispersion agree on the sign, and span 0.47 eV, or 64% of r²SCAN+rVV10's value. RPBE, without dispersion, has the same sign as r²SCAN+rVV10."}], "notes": ["In the search for the surface with 2 PMe₃ on its Zn atom, the learned potential met a form 1.79 eV below the given one, in which a ligand was no longer bonded to the reacting atom, and which DFT didn't calculate. That form was passed over, so the state may be metastable.", "The energies of leaving and removal are to the vacancy at the atom's own site. Adding the energy of healing gives them once its neighbours have moved."], "states": {"about": "All of these are r²SCAN+rVV10's, unless a key names another method. An atom's number is its place in the cell, and a bonded neighbour is any atom within about 1.3 times the sum of the covalent radii. A slab's gap and edges are those of the whole thin slab at its k-points, surface states and underside included, so they aren't the material's own. Where a molecule has no bound empty level, its LUMO is a state of its box. The dipole is the whole cell's, and is positive where its positive end is on top. Numbers differ from state to state. Positions are those of the reacting atom, its ligands and their bonded neighbours, or of the atoms around a vacancy, with the vacuum along +z.", "each": [{"state": "the starting surface", "formula": "Zn₄₈F₉₆", "bonded_neighbours_Å": {"Zn43": "F87 1.96, F100 2.00, F120 2.00, F97 2.00, F123 2.00"}, "bonds_that_tie_it_to_the_surface_Å": {"Zn43": [1.96, 2.0, 2.0, 2.0, 2.0]}, "bader_charges_e": {"Zn43": 1.52}, "gap_eV": {"r²SCAN+rVV10": 3.79, "HSE06-D3(BJ)": 5.55}, "band_edges_from_the_vacuum_eV": {"r²SCAN+rVV10": {"highest_filled": -8.34, "lowest_empty": -4.55}, "HSE06-D3(BJ)": {"highest_filled": -9.63, "lowest_empty": -4.08}}, "dipole_e_Å": -0.05, "positions_Å": "Zn43 9.98 6.24 13.81; F87 9.83 6.24 11.85; F97 11.22 4.68 13.87; F100 11.22 7.80 13.88; F120 8.77 4.68 14.12; F123 8.77 7.80 14.12"}, {"state": "the surface with 1 PMe₃ on its Zn atom", "formula": "Zn₄₈PC₃H₉F₉₆", "bonded_neighbours_Å": {"Zn43": "F87 2.08, F97 2.10, F100 2.10, F120 2.12, F123 2.12, P145 2.36"}, "bonds_that_tie_it_to_the_surface_Å": {"Zn43": [2.08, 2.1, 2.1, 2.12, 2.12]}, "ligands'_bonds_to_metal_atoms_Å": ["PMe₃: P145–Zn43 2.36"], "rise_from_its_starting_place_Å": 0.27, "bader_charges_e": {"Zn43": 1.33, "P145": 1.79, "sum over the ligands": 0.35}, "gap_eV": {"r²SCAN+rVV10": 3.27, "HSE06-D3(BJ)": 4.39}, "dipole_e_Å": 0.82}, {"state": "the surface with 2 PMe₃ on its Zn atom", "formula": "Zn₄₈P₂C₆H₁₈F₉₆", "other_starts_relaxed_by_dft_lie_higher_by_eV": [0.24, 0.24, 0.31, 0.44], "bonded_neighbours_Å": {"Zn43": "F97 2.03, F130 2.09, F100 2.31, P158 2.40, P145 2.55"}, "bonds_that_tie_it_to_the_surface_Å": {"Zn43": [2.03, 2.09, 2.31]}, "ligands'_bonds_to_metal_atoms_Å": ["PMe₃: P145–Zn43 2.55", "PMe₃: P158–Zn43 2.40"], "rise_from_its_starting_place_Å": 1.51, "bader_charges_e": {"Zn43": 1.19, "P145": 1.7, "P158": 1.76, "sum over the ligands": 0.56}, "gap_eV": {"r²SCAN+rVV10": 3.19, "HSE06-D3(BJ)": 4.23}, "band_edges_from_the_vacuum_eV": {"r²SCAN+rVV10": {"highest_filled": -5.86, "lowest_empty": -2.67}, "HSE06-D3(BJ)": {"highest_filled": -6.44, "lowest_empty": -2.2}}, "dipole_e_Å": 1.71, "positions_Å": "Zn43 10.84 6.01 15.32; F97 11.27 4.68 13.85; F100 11.29 7.79 13.91; F130 12.92 6.19 15.21; P145 10.77 4.13 17.04; C146 12.31 4.06 18.01; C147 10.52 2.36 16.66; C148 9.42 4.32 18.26; H149 13.08 3.66 17.34; H150 12.20 3.41 18.88; H151 12.62 5.05 18.33; H152 10.53 1.80 17.60; H153 11.32 1.99 16.02; H154 9.54 2.21 16.19; H155 8.47 4.19 17.74; H156 9.51 3.55 19.03; H157 9.41 5.30 18.74; P158 10.09 7.70 16.85; C159 8.37 7.59 17.41; C160 10.31 9.48 16.53; C161 11.14 7.55 18.34; H162 7.76 8.20 16.73; H163 8.27 7.99 18.43; H164 7.99 6.58 17.36; H165 10.26 10.01 17.48; H166 9.48 9.85 15.92; H167 11.28 9.67 16.07; H168 11.10 6.56 18.78; H169 12.17 7.76 18.05; H170 10.83 8.28 19.09"}, {"state": "PMe₃", "formula": "PC₃H₉", "bader_charges_e": {"P1": 1.6}}, {"state": "the surface without its Zn atom and 2 F", "formula": "Zn₄₇F₉₄", "other_starts_relaxed_by_dft_lie_higher_by_eV": [0.1, 0.11], "bonded_neighbours_Å": {"F86": "Zn15 1.92, Zn17 1.93", "F96": "Zn42 1.90, Zn22 1.92", "F99": "Zn24 1.90, Zn43 1.91", "F119": "Zn42 1.91, Zn36 1.92", "Zn43": "F128 1.88, F99 1.91, F90 1.99, F124 2.08, F102 2.10", "Zn36": "F131 1.91, F119 1.92, F121 1.96, F118 2.06, F120 2.14", "Zn38": "F128 1.93, F132 1.93, F131 1.95, F123 2.15, F122 2.17, F121 2.22", "Zn22": "F127 1.92, F96 1.92, F97 1.97, F94 2.00, F95 2.18"}, "gap_eV": {"r²SCAN+rVV10": 3.79, "HSE06-D3(BJ)": 5.56}, "dipole_e_Å": 0.13, "positions_Å": "Zn22 13.20 4.50 13.74; Zn36 6.74 4.86 13.82; Zn38 6.72 7.88 14.09; Zn43 10.00 9.27 13.84; F86 9.79 6.23 11.87; F96 11.29 4.52 13.95; F99 11.41 7.98 13.91; F119 8.34 4.06 14.52"}, {"state": "ZnF₂(PMe₃)₂", "formula": "ZnP₂C₆H₁₈F₂", "bonded_neighbours_Å": {"Zn1": "F3 1.87, F2 1.87, P4 2.34, P17 2.34"}, "bader_charges_e": {"Zn1": 1.1, "F2": -0.79, "F3": -0.79, "P4": 1.76, "P17": 1.76}, "homo_lumo_gap_eV": {"r²SCAN+rVV10": 5.27, "HSE06-D3(BJ)": 5.81}, "positions_Å": "Zn1 8.32 10.71 8.95; F2 7.61 11.22 7.31; F3 7.28 10.71 10.50; P4 9.61 12.45 9.82; C5 10.06 12.17 11.56; C6 8.39 13.79 9.90; C7 11.08 13.24 9.09; H8 9.18 11.73 12.04; H9 10.34 13.09 12.06; H10 10.88 11.46 11.63; H11 7.52 13.39 10.43; H12 8.78 14.66 10.42; H13 8.08 14.05 8.89; H14 11.92 12.54 9.08; H15 10.86 13.51 8.05; H16 11.37 14.13 9.64; P17 8.55 8.53 8.16; C18 9.26 8.48 6.49; C19 6.82 8.06 7.90; C20 9.28 7.09 9.01; H21 8.81 9.31 5.93; H22 9.05 7.54 5.99; H23 10.34 8.64 6.53; H24 6.73 7.10 7.40; H25 6.36 8.85 7.31; H26 6.31 8.02 8.87; H27 8.84 7.00 10.01; H28 9.10 6.17 8.46; H29 10.36 7.23 9.13"}, {"state": "ZnF₂", "formula": "ZnF₂", "bonded_neighbours_Å": {"Zn1": "F3 1.71, F2 1.71"}, "bader_charges_e": {"Zn1": 1.36, "F3": -0.68}}, {"state": "the surface without its Zn atom and 2 F, with its other metal atoms free to change sites", "formula": "Zn₄₇F₉₄", "other_starts_relaxed_by_dft_lie_higher_by_eV": [0.11], "bonded_neighbours_Å": {"Zn38": "F122 1.93, F86 1.97, F96 2.01, F120 2.03, F131 2.03", "F86": "Zn38 1.97, Zn15 2.03, Zn17 2.03", "F96": "Zn42 1.98, Zn38 2.01, Zn22 2.12", "F120": "Zn24 2.03, Zn43 2.03, Zn38 2.03", "Zn43": "F122 1.93, F90 1.97, F101 2.01, F120 2.03, F123 2.03", "Zn42": "F82 1.96, F96 1.98, F115 2.00, F93 2.01, F131 2.02", "Zn24": "F128 1.94, F127 1.94, F120 2.03, F98 2.03, F99 2.14, F97 2.14", "Zn36": "F119 1.88, F130 1.91, F117 2.01, F118 2.07, F131 2.07"}, "gap_eV": {"r²SCAN+rVV10": 3.79, "HSE06-D3(BJ)": 5.55}, "dipole_e_Å": 0.3}]}, "run_times": ["r²SCAN+rVV10 relaxation in our DFT code, with the learned potential PET-MAD choosing the steps, 12 runs (141 to 170 atoms): 34 to 428 s each on 16 vCPUs (AMD EPYC, AMD EPYC 9755, Intel Xeon).", "r²SCAN+rVV10 single point in our DFT code, with a search for lower electronic states, 12 runs (141 to 170 atoms): 64 to 685 s each on 16 vCPUs (AMD EPYC, AMD EPYC 9755, Intel Xeon, Intel Xeon 6975P-C).", "search for low forms with the learned potential PET-MAD and D3(BJ), 6 runs (141 to 170 atoms): 1,475 to 6,102 s each on 16 vCPUs (AMD EPYC, Intel Xeon).", "search for low forms with the learned potential PET-MAD and D3(BJ), 2 runs (141 to 144 atoms): 1,988 to 2,667 s each on 32 vCPUs (AMD EPYC, Intel Xeon).", "rev-vdW-DF2 single point in our DFT code, with a search for lower electronic states, 5 runs (141 to 170 atoms): 45 to 171 s each on 16 vCPUs (AMD EPYC, AMD EPYC 9755).", "RPBE single point in our DFT code, with a search for lower electronic states, 5 runs (141 to 170 atoms): 33 to 208 s each on 16 vCPUs (AMD EPYC, AMD EPYC 9755, Intel Xeon).", "HSE06-D3(BJ) single point in our DFT code, with a search for lower electronic states, 2 runs (141 to 144 atoms): 16 to 18 s each on one H200.", "ωB97M-V single point in our DFT code, with a search for lower electronic states, 2 runs (141 to 144 atoms): 42 to 44 s each on one H200.", "HSE06-D3(BJ) single point in our DFT code, with a search for lower electronic states, 3 runs (141 to 170 atoms): 18 to 21 s each on one H100.", "ωB97M-V single point in our DFT code, with a search for lower electronic states, 3 runs (141 to 170 atoms): 42 to 59 s each on one H100.", "search for a molecule's low forms with the learned potential OrbMol-v2, 3 runs (3 to 29 atoms): 10 to 99 s each on 8 vCPUs (AMD EPYC, Intel Xeon).", "r²SCAN+rVV10 relaxation of a molecule in our DFT code, with the learned potential OrbMol-v2 choosing the steps, 3 runs (3 to 29 atoms): 16 to 89 s each on 16 vCPUs (AMD EPYC).", "r²SCAN+rVV10 single point of a molecule in our DFT code, with a search for lower electronic states, 2 runs (3 to 13 atoms): 30 to 38 s each on 8 vCPUs (AMD EPYC).", "rev-vdW-DF2 single point of a molecule in our DFT code, with a search for lower electronic states, 2 runs (3 to 13 atoms): 16 to 22 s each on 8 vCPUs (AMD EPYC).", "RPBE single point of a molecule in our DFT code, with a search for lower electronic states, 2 runs (3 to 13 atoms): 10 to 13 s each on 8 vCPUs (AMD EPYC).", "HSE06-D3(BJ) single point of a molecule in our DFT code, with a search for lower electronic states, 2 runs (3 to 13 atoms): 22 to 32 s each on 8 vCPUs (AMD EPYC).", "ωB97M-V single point of a molecule in our DFT code, with a search for lower electronic states, 2 runs (3 to 13 atoms): 60 to 83 s each on 8 vCPUs (AMD EPYC).", "r²SCAN+rVV10 single point of a molecule in our DFT code, with a search for lower electronic states (29 atoms): 68 s on 16 vCPUs (AMD EPYC).", "rev-vdW-DF2 single point of a molecule in our DFT code, with a search for lower electronic states (29 atoms): 56 s on 16 vCPUs (AMD EPYC).", "RPBE single point of a molecule in our DFT code, with a search for lower electronic states (29 atoms): 31 s on 16 vCPUs (AMD EPYC).", "HSE06-D3(BJ) single point of a molecule in our DFT code, with a search for lower electronic states (29 atoms): 18 s on one H200.", "ωB97M-V single point of a molecule in our DFT code, with a search for lower electronic states (29 atoms): 36 s on one H200.", "r²SCAN+rVV10 single point of the bulk crystal in our DFT code, with a search for lower electronic states (6 atoms): 3 s on 16 vCPUs (AMD EPYC).", "rev-vdW-DF2 single point of the bulk crystal in our DFT code, with a search for lower electronic states (6 atoms): 4 s on 16 vCPUs (AMD EPYC).", "RPBE single point of the bulk crystal in our DFT code, with a search for lower electronic states (6 atoms): 3 s on 16 vCPUs (AMD EPYC).", "HSE06-D3(BJ) single point of the bulk crystal in our DFT code, with a search for lower electronic states (6 atoms): 47 s on 16 vCPUs (AMD EPYC).", "ωB97M-V single point of the bulk crystal in our DFT code, with a search for lower electronic states (6 atoms): 15 s on one H200."]}